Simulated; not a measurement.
{"formula": "Nd2WO6", "space_group": "P2_12_12_1", "property": "orbital make-up of the electronic states", "method": {"name": "r²SCAN, with Löwdin's projections of the states", "program": "our DFT code", "known_error": "In our tests on 61 crystals, our DFT code and VASP agreed within 0.05 eV on a centre and 1 point on a share nine times in ten, but another choice of orbitals often changes a share by 10 to 60% of itself, and typically moves a centre by 0.1 eV, or by 0.3 for an early metal's d and 0.7 for a metal's p."}, "notes": ["Our DFT code projects the states on free atoms' orbitals, made orthogonal by Löwdin's method, and our own script averages over energy, so counts and shares are approximate.", "A shell's centre is the mean energy of the middle 80% of its filled states, over all its element's atoms, and its marks are the means around their 10% and 90% points. Its count includes its share of the bonds, so a formally empty shell has one too.", "What a shell has below the lowest energy that is counted, as in the 2s bands of N, O and F, is left out, so its count can be short.", "Energies are from the valence-band top, and states are counted down to −12 eV. A shell may have gaps between its marks, so its centre is a mean and needn't be a level. Weight in a distant band can pull a mark far out, and the centre too.", "The shares of the highest filled and the lowest empty state are means over any states that are degenerate with them. Those within 0.3 eV can differ, since a flatter band nearby can outweigh that state.", "The rest of the states lies in shells that aren't named, such as most elements' outer s, or in no orbital, as between the atoms. Most metals' empty p shells aren't projected on, so their neighbours' counts and shares take in part of that weight.", "The d shell of Nd is wide enough to take in part of the neighbours' states, so its weight in the filled states can be too high.", "These states are calculated without spin–orbit coupling, which would split W 5d.", "The remaining notes are on the crystal's structure and ground state.", "Nd is calculated as trivalent, with its 4f electrons held in the core, so their moment and levels are left out. Its PAW file is pslibrary's, regenerated with an added f projector that was set by agreement with VASP.", "The gap in r²SCAN is usually too narrow, but the 4f levels that are left out, above all Pr's and Tb's, can really lie inside a wide gap, and make the real one narrower still.", "The ground state's values with spin–orbit coupling are our DFT code's without it, plus the changes that VASP finds in r²SCAN, since our DFT code can't add it with our PAW files that hold 4f electrons in the core."], "structure": {"cell": {"a": 5.394, "b": 9.315, "c": 10.202}, "sites": [["Nd", "4a", 0.0253, 0.104, 0.4626], ["Nd", "4a", 0.0301, 0.2191, 0.8693], ["W", "4a", 0.0423, 0.4957, 0.3513], ["O", "4a", 0.066, 0.8505, 0.0244], ["O", "4a", 0.1708, 0.9504, 0.2848], ["O", "4a", 0.1842, 0.636, 0.241], ["O", "4a", 0.1939, 0.6355, 0.8219], ["O", "4a", 0.2195, 0.1098, 0.0642], ["O", "4a", 0.2476, 0.4102, 0.9897]], "relaxed_in": "r²SCAN", "starting_structure": "a calculated one from the Materials Project"}, "values": {"filled_shells": {"Nd 5d": {"electrons_per_atom": 1.1, "centre_eV": -2.55, "lower_mark_eV": -4.4, "upper_mark_eV": -0.8}, "W 5d": {"electrons_per_atom": 3.0, "centre_eV": -4.05, "lower_mark_eV": -4.5, "upper_mark_eV": -3.0}, "O 2p": {"electrons_per_atom": 4.9, "centre_eV": -1.94, "lower_mark_eV": -4.2, "upper_mark_eV": -0.4}}, "shares_within_0.3_eV_of_the_valence_band_top_percent": {"O 2p": 95, "Nd 5d": 3, "the rest": 2}, "shares_within_0.3_eV_of_the_conduction_band_bottom_percent": {"W 5d": 60, "O 2p": 23, "Nd 5d": 14, "the rest": 4}, "shares_of_the_highest_filled_state_percent": {"O 2p": 95, "Nd 5d": 3, "the rest": 2}, "shares_of_the_lowest_empty_state_percent": {"W 5d": 60, "O 2p": 18, "Nd 5d": 18, "the rest": 4}}, "ground_state": {"method": "r²SCAN", "program": "our DFT code", "energy_above_hull_meV_per_atom": 0, "magnetic_order_without_4f_moments": "none"}, "run_times": {"this_property": ["Our DFT code, r²SCAN single point with density of states (36 atoms, 45 k-points, 396-point k-mesh for the density of states): 2.9 min on 16 vCPUs (AMD EPYC)."]}}